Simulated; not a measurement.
{"formula": "TiO2", "space_group": "I4_1/amd", "property": "doping limits", "method": {"name": "r²SCAN supercells of the charged native defects, at one k-point, corrected for their size, and set against HSE06's band edges, with the energies of some that come near setting a limit from a larger supercell of 144 atoms", "program": "VASP 6.6.1, with our DFT code for the band edges and the permittivity, and pydefect 0.10.1 for the correction", "known_error": "Where two crystals' limits differed by 0.75 eV or more, the one with the lower value had reached the higher measured carrier density in 26 of 26 p-type pairs, mostly against three oxides, and 36 of 47 n-type ones, and in wide gaps the limits can be too hopeful by 0.7 eV or more."}, "notes": ["The limits are from vacancies of Ti and O; interstitial Ti and O; the antisites O on Ti and Ti on O. Net charges are in brackets, with any spin. With its electrons paired, each is taken at its usual charges, or, if it has none, at growing charges of both signs, up to one that is too great for it, and beyond 4 only as far as its ions' full charges lead. Unpaired electrons are tried where one of those states has a level for them. A listed state needn't be the defect's stable one anywhere in the gap, and at a high charge may include carriers that the host traps beside it. The supercell has 72 atoms, and its images lie 9.6 Å apart. There, at one mean-value k-point, away from Γ, VASP relaxed 32 defect structures with PBEsol, and then, with r²SCAN, each defect's best at each charge that it held. A relaxation stops, often at its first step in the second functional, once it is predicted to gain under 4 meV more in the first or 8 meV in the second, and that gain is counted. One that runs out of steps may have up to 50 meV left. The size correction (after Kumagai and Oba) uses a static permittivity of 27 to 57 by axis.", "A limit is the Fermi level at which the first of these native defects costs nothing, and says nothing of whether a dopant dissolves or is shallow.", "Aligned by the mean electrostatic potential, HSE06's valence-band top lies 0.63 eV below r²SCAN's, and its conduction-band bottom 0.49 eV above r²SCAN's, whose gap is 2.51 eV with the supercell's settings. HSE06 can make a gap this wide too narrow, and both limits too hopeful. In our tests the limits were up to 0.7 eV too hopeful in main-group oxides and nitrides, and the gaps fell shortest in salts, while those of titanates and a tantalate were about right. The chemical potentials are bounded by the crystal's competing phases, calculated in our DFT code with r²SCAN at 0 K, and by O₂ at 1000 K and 1 bar, with free energies from CODATA and the NIST-JANAF tables. Any lower form of its own formula is ignored.", "The remaining notes are on the crystal's structure and ground state.", "The gap in r²SCAN is typically 20 to 30% too narrow, by our tests."], "values": {"host_band_gap_eV": 3.64, "p_type_limit_above_valence_band_eV": 1.74, "n_type_limit_below_conduction_band_eV": -0.94, "growth_for_these_limits": "the best for each doping"}, "structure": {"origin_choice": 2, "cell": {"a": 3.778, "c": 9.583}, "sites": [["Ti", "4a", 0, 0.75, 0.125], ["O", "8e", 0, 0.25, 0.0823]], "relaxed_in": "r²SCAN", "starting_structure": "a measured one from the Crystallography Open Database"}, "ground_state": {"method": "r²SCAN", "program": "our DFT code", "energy_above_hull_meV_per_atom": 0, "magnetic_order": "none"}, "notes_on_the_results": {"notes": ["With r²SCAN, VASP also relaxed the defects that come within 0.2 eV of setting a limit in a larger supercell, of 144 atoms whose images lie 12.2 Å apart, and corrected them likewise. That changed their energies by +0.11 eV for interstitial Ti (4+), +0.40 eV for Ti on O (6+) and +0.25 eV for the Ti vacancy (4−). The results include those changes, while the structures and the other defects' energies are the first cell's. The first cell alone gave a p-type limit of 1.77 eV and an n-type limit of −0.88 eV. In our tests, doubling the cell once more moved such defects' pinning levels by 0.03 eV on average, either way, and by 0.16 at most.", "p-type limit: 1.74 eV, counted from the valence-band top into the gap. With the Fermi level there, interstitial Ti (4+) costs nothing. This is in the growth that favours p-type doping most, with chemical potentials, counted from the elements at 0 K, of −7.78 eV for Ti and −1.10 eV for O, in equilibrium with O₂ gas at 1000 K and 1 bar.", "In that growth, with the Fermi level at the valence-band top, the formation energies, in the order in which the donors would pin it, are −6.96 eV for interstitial Ti (4+), −9.34 eV for Ti on O (6+), −3.05 eV for the O vacancy (2+), −5.57 eV for Ti on O (5+, spin 1/2), −2.70 eV for Ti on O (4+) and 3.57 eV for Ti on O (2+). Interstitial Ti (4+) has 5 O at 1.84 to 1.92 Å.", "n-type limit: −0.94 eV, counted from the conduction-band bottom into the gap, and so inside the band. Only with the Fermi level there would the Ti vacancy (4−) cost nothing. This is in the growth that favours n-type doping most, with chemical potentials, counted from the elements at 0 K, of −1.98 eV for Ti and −4.00 eV for O, in equilibrium with solid Ti₅O₉.", "In that growth, with the Fermi level at the conduction-band bottom, the formation energies, in the order in which the acceptors would pin it, are 3.75 eV for the Ti vacancy (4−), 3.57 eV for interstitial O (2−), 9.14 eV for O on Ti (4−), 10.74 eV for O on Ti (3−, spin 1/2), 4.61 eV for interstitial O (−, spin 1/2), 12.34 eV for O on Ti (2−) and 14.37 eV for O on Ti (−, spin 1/2). Around the Ti vacancy (4−), its 6 nearest O (at first 1.93 to 1.99 Å away) move by 0.1 to 0.4 Å outwards.", "O on Ti (2+) and O on Ti (+) are left out, since each doesn't hold that charge here, and takes electrons from the valence band or from distant atoms. Ti on O (3+), O on Ti (6−), O on Ti (5−), Ti on O (2−) and Ti on O (−) are left out, since each doesn't hold that charge here, and gives electrons to the conduction band or to distant atoms. Whether a defect holds a charge was tested only in PBEsol or r²SCAN, so a state that is left out might be held with the Fermi level between r²SCAN's band edge and HSE06's. The n-type limit lies beyond r²SCAN's own band edge, so such a state could pin the Fermi level sooner. Far inside a band, a charge state that wasn't calculated can form first. So may one that the defect doesn't hold at the band's edge. Such a limit can therefore be too hopeful, by up to about 1 eV."]}, "run_times": {"this_property": ["Our DFT code, r²SCAN single point (6 atoms, 147 k-points): 3 s on 4 vCPUs (AMD EPYC).", "Our DFT code, HSE06 single point with band energies (6 atoms, 147 k-points, bands at 5 k-points): 23 s on 16 vCPUs (AMD EPYC).", "Our DFT code, r²SCAN single point with band energies (6 atoms, 243 k-points, bands at 4 k-points): 7 s on 4 vCPUs (AMD EPYC).", "Our DFT code, r²SCAN DFPT Γ-point phonons, permittivity and Born charges with their ground state (6 atoms, 200 k-points, further k-points of its own for the field's response): 23 s on 4 vCPUs (Intel Xeon).", "pydefect, finite-size charge corrections, 48 runs: 2 to 3 s each on 4 vCPUs, summing to 1.9 min.", "Its runs, timed or not, include those on the perfect crystal, and any on an element, but not those behind its hull of competing phases."]}}